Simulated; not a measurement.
{"formula": "CeSc3(BO3)4", "space_group": "R32", "property": "Raman spectrum", "method": {"name": "harmonic modes at Γ, from force constants by displacements in r²SCAN+U", "program": "The DFT code, with our own scripts for the modes and their symmetries", "known_error": "In our tests on 11 magnets with a gap, ten of them with a U, half of 62 measured Raman lines were met within 1.2%, and nine in ten within 3.8%."}, "notes": ["Only a few kinds of bond are examined in naming a mode's motion, so it may also stretch others.", "Scattering by magnons is left out.", "Wavevectors q are in the reciprocal axes of the conventional cell.", "The remaining notes are on the crystal's structure and ground state.", "In our tests on UO₂, CeO₂ and CeF₃, the gap in r²SCAN+U was about 1 to 3 eV too narrow (against the measured gaps in Chen and Kaltsoyannis, J. Phys. Chem. C 126, 11426, 2022; Lukens et al., Chemical Science, 2023; and Itoh et al., Journal of Luminescence, 2009).", "r²SCAN+U can choose the wrong magnetic order, or give one to a crystal that really has none."], "caution": "The crystal's structure or ground state is in some doubt; see the notes after the results.", "values": {"lines_allowed_by_symmetry": 26, "strongest_line_cm-1": null, "strongest_line_percent_of_area": null, "strongest_line_efficiency_1e-9_per_cm_per_sr": null, "total_efficiency_1e-9_per_cm_per_sr": null, "lines": [{"frequency_cm-1": 78, "symmetry": "E", "kinetic_energy_and_motion": "Ce 52%, O 30%, Sc 15%"}, {"frequency_cm-1": 148, "symmetry": "E", "kinetic_energy_and_motion": "O 52%, Sc 36%; shifts BO₃ groups"}, {"frequency_cm-1": 172, "symmetry": "A1", "kinetic_energy_and_motion": "O 48%, Sc 40%; shifts BO₃ groups"}, {"frequency_cm-1": 172, "symmetry": "E", "kinetic_energy_and_motion": "O 75%"}, {"frequency_cm-1": 225, "symmetry": "E", "kinetic_energy_and_motion": "O 59%, Sc 27%"}, {"frequency_cm-1": 246, "symmetry": "E", "kinetic_energy_and_motion": "O 87%; turns BO₃ groups"}, {"frequency_cm-1": 276, "symmetry": "E", "kinetic_energy_and_motion": "Sc 52%, O 35%"}, {"frequency_cm-1": 294, "symmetry": "E", "kinetic_energy_and_motion": "O 83%"}, {"frequency_cm-1": 301, "symmetry": "A1", "kinetic_energy_and_motion": "O 63%, Sc 37%"}, {"frequency_cm-1": 329, "symmetry": "E", "kinetic_energy_and_motion": "O 79%; turns BO₃ groups"}, {"frequency_cm-1": 374, "symmetry": "E", "kinetic_energy_and_motion": "O 64%, Sc 28%; stretches Sc–O"}, {"frequency_cm-1": 384, "symmetry": "E", "kinetic_energy_and_motion": "O 61%, Sc 36%; stretches Sc–O"}, {"frequency_cm-1": 424, "symmetry": "E", "kinetic_energy_and_motion": "O 71%, Sc 26%; stretches Sc–O"}, {"frequency_cm-1": 456, "symmetry": "A1", "kinetic_energy_and_motion": "O 75%, Sc 20%; stretches Sc–O"}, {"frequency_cm-1": 579, "symmetry": "E", "kinetic_energy_and_motion": "O 86%; bends BO₃ groups"}, {"frequency_cm-1": 624, "symmetry": "A1", "kinetic_energy_and_motion": "O 90%; bends BO₃ groups"}, {"frequency_cm-1": 626, "symmetry": "E", "kinetic_energy_and_motion": "O 86%; bends BO₃ groups"}, {"frequency_cm-1": 660, "symmetry": "E", "kinetic_energy_and_motion": "O 83%, B 16%; bends BO₃ groups"}, {"frequency_cm-1": 733, "symmetry": "E", "kinetic_energy_and_motion": "B 68%, O 32%; bends BO₃ groups"}, {"frequency_cm-1": 961, "symmetry": "A1", "kinetic_energy_and_motion": "O 100%; stretches B–O symmetrically"}, {"frequency_cm-1": 970, "symmetry": "E", "kinetic_energy_and_motion": "O 100%; stretches B–O symmetrically"}, {"frequency_cm-1": 984, "symmetry": "A1", "kinetic_energy_and_motion": "O 99%; stretches B–O symmetrically"}, {"frequency_cm-1": 1221, "symmetry": "E", "kinetic_energy_and_motion": "B 75%, O 24%; stretches B–O antisymmetrically"}, {"frequency_cm-1": 1241, "symmetry": "E", "kinetic_energy_and_motion": "B 73%, O 27%; stretches B–O antisymmetrically"}, {"frequency_cm-1": 1248, "symmetry": "A1", "kinetic_energy_and_motion": "B 74%, O 26%; stretches B–O antisymmetrically"}, {"frequency_cm-1": 1289, "symmetry": "E", "kinetic_energy_and_motion": "B 73%, O 26%; stretches B–O antisymmetrically"}], "optical_modes_by_where_symmetry_allows_them": {"Raman": "7A1", "infrared": "12A2", "Raman and infrared": "19E"}}, "structure": {"cell": {"a": 9.818, "c": 7.959}, "sites": [["Ce", "3a", 0, 0, 0], ["Sc", "9d", 0.4515, 0, 0], ["B", "3b", 0, 0, 0.5], ["B", "9e", 0.5503, 0, 0.5], ["O", "9e", 0.1404, 0, 0.5], ["O", "9e", 0.4101, 0, 0.5], ["O", "18f", 0.0206, 0.8082, 0.1812]], "relaxed_in": "r²SCAN+U (U = 1 eV on Ce)", "starting_structure": "a measured one from the Crystallography Open Database"}, "ground_state": {"method": "r²SCAN+U", "program": "dft", "energy_above_hull_meV_per_atom": 0, "magnetic_order": "ferromagnetic", "kind_of_order_is_decided_in_this_method": false}, "notes_on_the_results": {"notes": ["The lines' areas aren't calculated. The DFT code gives a magnet's only in a GGA, and in PBEsol without a U this one has no gap, or almost none.", "Its harmonic spectrum, by frozen waves, leaves it unsettled whether any mode is imaginary. The lowest came out at 17i cm⁻¹ at q = (1, 0, 0).", "The remaining notes are on the crystal's structure and ground state.", "Learned potentials relaxed some other structures of this formula and put them higher, and DFT didn't calculate them, so one may still be lower.", "The magnetic order is undecided, since the lowest states are too close to rank with confidence."]}, "run_times": {"this_property": ["r²SCAN+U finite-difference Γ-point phonons with their ground state (20 atoms, 80 k-points, spin-polarised): 14 min on 16 vCPUs (AMD EPYC).", "PBEsol single point (20 atoms, 54 k-points, spin-polarised): 26 s on 4 vCPUs (Intel Xeon).", "Together these used 3.8 vCPU-hours."]}}